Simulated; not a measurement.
{"formula": "Rh8Zn5B4", "space_group": "Cmmm", "property": "orbital make-up of the electronic states", "method": {"name": "r²SCAN, with Löwdin's projections of the states", "program": "our DFT code", "known_error": "In our tests on 61 crystals, our DFT code and VASP agreed within 0.05 eV on a centre and 1 point on a share nine times in ten, but another choice of orbitals often changes a share by 10 to 60% of itself, and typically moves a centre by 0.1 eV, or by 0.3 for an early metal's d and 0.7 for a metal's p."}, "notes": ["Our DFT code projects the states on free atoms' orbitals, made orthogonal by Löwdin's method, and our own script averages over energy, so counts and shares are approximate.", "A shell's centre is the mean energy of the middle 80% of its filled states, over all its element's atoms, and its marks are the means around their 10% and 90% points. Its count includes its share of the bonds, so a formally empty shell has one too.", "In our tests against measurement (in arXiv:1505.05245 and arXiv:2007.11150), r²SCAN put the d states of Zn and Cd 1.6 to 3.2 eV too high.", "Energies are from the Fermi level, and states are counted down to −12 eV, or −17 for Zn 3d and B 2p. A shell may have gaps between its marks, so its centre is a mean and needn't be a level. Weight in a distant band can pull a mark far out, and the centre too.", "Densities of states are of both spins, and are converged to about 5%, except beside narrow peaks and in dips. Those at the Fermi level are averaged over about 0.1 eV, so beside a steep edge they take in its tail.", "The rest of the states lies in shells that aren't named, such as most elements' outer s, or in no orbital, as between the atoms. Most metals' empty p shells aren't projected on, so their neighbours' counts and shares take in part of that weight."], "values": {"filled_shells": {"Rh 4d": {"electrons_per_atom": 8.4, "centre_eV": -3.11, "lower_mark_eV": -6.3, "upper_mark_eV": -1.1}, "Zn 3d": {"electrons_per_atom": 10.0, "centre_eV": -7.4, "lower_mark_eV": -7.9, "upper_mark_eV": -6.5}, "B 2p": {"electrons_per_atom": 2.4, "centre_eV": -4.82, "lower_mark_eV": -7.5, "upper_mark_eV": -1.7}}, "states_at_the_fermi_level_per_eV_per_atom": 0.23, "mean_states_per_eV_per_atom_in_ranges_from_the_fermi_level": {"−1.5 to 0 eV": 0.59, "−0.3 to 0 eV": 0.24, "0 to 0.3 eV": 0.22, "0 to 1.5 eV": 0.31}, "shares_at_the_fermi_level_percent": {"Rh 4d": 63, "B 2p": 13, "Zn 3d": 1, "the rest": 22}, "states_at_the_fermi_level_per_eV_per_atom_of_its_element": {"Rh 4d": 0.3, "Zn 3d": 0.009, "B 2p": 0.13}}, "structure": {"cell": {"a": 8.422, "b": 16.947, "c": 2.838}, "sites": [["Rh", "4e", 0.25, 0.25, 0], ["Rh", "4i", 0, 0.1219, 0], ["Rh", "8p", 0.1736, 0.4072, 0], ["Zn", "2c", 0.5, 0, 0.5], ["Zn", "4h", 0.1466, 0, 0.5], ["Zn", "4j", 0, 0.304, 0.5], ["B", "8q", 0.1879, 0.155, 0.5]], "relaxed_in": "r²SCAN", "starting_structure": "a calculated one from the Materials Project"}, "ground_state": {"method": "r²SCAN", "program": "our DFT code", "energy_above_hull_meV_per_atom": 5, "magnetic_order": "none"}, "notes_on_the_results": {"notes": ["Within 1.5 eV of the Fermi level the density of states, per eV and atom and averaged over about 0.1 eV, is highest (1.18) at −1.40 eV. Within 1.5 eV of the Fermi level it is lowest (0.16) at +0.60 eV."]}, "run_times": {"this_property": ["Our DFT code, r²SCAN single point with density of states (17 atoms, 300 k-points, 1,863-point k-mesh for the density of states): 35 s on 16 vCPUs (AMD EPYC)."]}}